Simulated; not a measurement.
{"formula": "LiSrBO3", "space_group": "P2_1/c", "property": "band gap", "method": {"name": "HSE06, without phonons or spin–orbit coupling, but for the values that name the coupling", "program": "dft"}, "notes": ["HSE06's band edges were sought on its k-mesh, at points where the ground state's bands lie at or near their edges, and where its own levels pointed to a narrower gap. So a place that symmetry doesn't fix is usually taken from those bands, and is only rough.", "Coordinates of k are in the reciprocal axes of the conventional cell."], "values": {"band_gap_eV": 6.23, "gap_type": "indirect", "valence_top_at": "zone-boundary point k = (0.5, 0, 0)", "conduction_bottom_at": "Γ", "least_direct_gap_eV": 6.49, "least_direct_gap_at": "near k = (0.02, 0, 0.06)", "band_gap_with_spin_orbit_eV": 6.23}, "measured": ["Measured on LiSrBO3 (P21/c): optical gap 5.81 eV (powder, sol-gel phosphor host, Gd-doped samples studied, diffuse reflectance).", "Measured on LiSrBO3 (P21/c): optical gap 5.81 eV (powder, Gd-doped phosphor study, sol-gel, diffuse reflectance)."], "structure": {"cell": {"a": 6.478, "b": 6.699, "c": 7.682, "beta": 122.64}, "sites": [["Li", "4e", 0.0915, 0.0918, 0.1937], ["Sr", "4e", 0.3347, 0.6238, 0.135], ["B", "4e", 0.2359, 0.135, 0.9256], ["O", "4e", 0.0582, 0.1123, 0.7168], ["O", "4e", 0.2574, 0.5098, 0.5621], ["O", "4e", 0.3851, 0.1997, 0.4924]], "relaxed_in": "r²SCAN", "starting_structure": "a measured one from the Crystallography Open Database"}, "ground_state": {"method": "r²SCAN", "program": "dft", "energy_above_hull_meV_per_atom": 0, "band_gap_eV": 5.16, "magnetic_order": "none"}, "notes_on_the_results": {"notes": ["Spin–orbit coupling doesn't change the gap in r²SCAN on this structure, and so is taken not to change HSE06's."], "on_the_method": {"known_error": "In our tests on 19 crystals other than halides to which it gave over 6 eV, HSE06 missed the measured gap, mostly an edge of absorption, by 0.65 eV on average, and was usually too narrow."}}, "run_times": {"this_property": ["HSE06 single point with band energies (24 atoms, 3×3×3 k-mesh, bands at 8 k-points): 17 s on 16 vCPUs (AMD EPYC).", "r²SCAN+SOC single point with band energies (24 atoms, 36 k-points, with a search for the band edges over many further k-points): 10 s on 16 vCPUs (AMD EPYC).", "Together these used 7.2 vCPU-minutes.", "Of these, the runs added for a study of the band edges with spin–orbit coupling (methods run: r²SCAN+SOC) used 2.7 vCPU-minutes.", "A calculation may also rest on runs that weren't added for it."]}}